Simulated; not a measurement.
{"formula": "C5H7Cl2N5", "space_group": "Pnma", "property": "spin–orbit splittings at the band edges", "method": {"name": "r²SCAN with spin–orbit coupling", "program": "dft", "known_error": "In our tests on 11 semiconductors with no atom heavier than tellurium, r²SCAN's split-off energies were typically 5% under the measured ones (in Carrier and Wei, arXiv:cond-mat/0403409), while its gaps are usually too narrow, and its spin splittings have had only one test against measurement (Sakano et al., arXiv:1205.3005)."}, "notes": ["The bands, and so the gap, were made self-consistent with spin–orbit coupling, with no atom moved.", "The crystal has an inversion, which with time reversal keeps every level twofold, so no band's spins are split.", "The remaining notes are on the crystal's structure and ground state.", "In a crystal of molecules, the gap in r²SCAN+rVV10 was typically 35 to 45% narrower than by G₀W₀ in our tests."], "structure": {"cell": {"a": 13.359, "b": 6.347, "c": 9.4}, "sites": [["C", "4c", 0.0777, 0.25, 0.2159], ["C", "4c", 0.0808, 0.25, 0.451], ["C", "4c", 0.1281, 0.25, 0.6752], ["C", "4c", 0.1842, 0.25, 0.4568], ["C", "4c", 0.2385, 0.25, 0.3287], ["H", "4c", 0.0414, 0.25, 0.1126], ["H", "4c", 0.1254, 0.25, 0.7898], ["H", "4c", 0.2146, 0.25, 0.112], ["H", "4c", 0.2847, 0.25, 0.6349], ["H", "4c", 0.3719, 0.25, 0.2203], ["H", "4c", 0.3786, 0.25, 0.408], ["H", "4c", 0.4748, 0.25, 0.8772], ["N", "4c", 0.0245, 0.25, 0.3328], ["N", "4c", 0.0481, 0.25, 0.5893], ["N", "4c", 0.1788, 0.25, 0.2116], ["N", "4c", 0.2111, 0.25, 0.5975], ["N", "4c", 0.3363, 0.25, 0.3163], ["Cl", "4c", 0.3031, 0.25, 0.942], ["Cl", "4c", 0.4398, 0.25, 0.6109]], "relaxed_in": "r²SCAN+rVV10", "starting_structure": "a measured one from the Crystallography Open Database"}, "values": {"r²SCAN_gap_without_the_coupling_eV": 3.0, "r²SCAN_gap_with_the_coupling_eV": 3.0, "valence_top_at": "Γ", "conduction_bottom_at": "Γ", "valence_spin_splitting_meV": 0, "valence_spin_splitting_coefficient_α_eV_Å": 0, "conduction_spin_splitting_meV": 0, "conduction_spin_splitting_coefficient_α_eV_Å": 0}, "ground_state": {"method": "r²SCAN+rVV10", "program": "dft", "energy_above_hull_meV_per_atom": 125, "magnetic_order": "none"}, "notes_on_the_results": {"notes": ["Without the coupling, neither edge is a threefold level that lies clear of the other bands, so no split-off energy is given."]}, "run_times": {"this_property": ["r²SCAN single point, 2 runs (76 atoms): 9 s (12 k-points) and 16 s (48 k-points) on 16 vCPUs (Intel Xeon).", "r²SCAN single point with band energies, 2 runs (76 atoms, 12 k-points): 16 s (bands at 7 k-points) and 49 s (bands at 80 k-points) on 16 vCPUs (Intel Xeon).", "r²SCAN+SOC single point with band energies (76 atoms, 12 k-points, with a search for the band edges over many further k-points): 55 s on 16 vCPUs (Intel Xeon).", "Together these used 39 vCPU-minutes."]}}